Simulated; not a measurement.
{"formula": "MoAs", "space_group": "Pnma", "property": "phonon spectrum", "method": {"name": "harmonic phonons by finite displacements in r²SCAN", "program": "The DFT code for the forces and phonopy 4.13 for the interpolation, with our own scripts for the force constants and sums", "known_error": "In our tests on crystals that r²SCAN makes metals without moments, the entropy at 298 K was typically 2% from the measured one and at worst 13% too low (13 crystals), the highest optical frequency at Γ, without any longitudinal shift, typically 4% and at worst 14% (14), and the zone's boundary wasn't tested."}, "notes": ["The force constants are from frozen waves at 9 distinct wavevectors, on a superlattice that is at least 13 Å across.", "The electrons are smeared by 0.15 eV, which weakens any anomaly that comes from the Fermi surface.", "The sums over the modes are given whether or not the crystal survives to each temperature, and leave out anharmonicity, thermal expansion and the electrons' part.", "The k-points can move a metal's low modes far: in our tests a denser mesh raised one by half in one metal, and made a large imaginary one real in another.", "An instability that the Fermi surface causes between the calculated wavevectors could be missed, as could a weak one to a uniform strain.", "The Debye temperature is that of a Debye spectrum with the same mean frequency, and can lie far from the usual one, which rests on the sound waves.", "The dispersion's lines are in the reciprocal axes of the conventional cell, and run from Γ up to the wave that doubles the primitive cell. A point with * is interpolated, which is least sure for the lowest branches, and can make a real mode imaginary.", "Wavevectors q are in the reciprocal axes of the conventional cell.", "The remaining notes are on the crystal's structure and ground state.", "A real form can lie above another if it is made at high pressure or temperature. DFT can also misrank two forms, as r²SCAN puts rutile above anatase, and hcp Co above bcc."], "caution": "The crystal's structure or ground state is in some doubt; see the notes after the results.", "values": {"has_imaginary_modes": false, "highest_frequency_cm-1": 285, "optical_frequencies_at_gamma_cm-1": [126, 129, 143, 146, 151, 176, 181, 185, 200, 210, 213, 216, 224, 240, 240, 250, 256, 266, 272, 280, 281], "frequencies_at_zone_boundary_cm-1": {"q = (0, 0, 1/2)": [80, 80, 90, 90, 133, 133, 158, 158, 170, 170, 176, 176, 203, 203, 222, 222, 248, 248, 253, 253, 268, 268, 277, 277], "q = (0, 1/2, 0)": [85, 85, 109, 109, 139, 139, 158, 158, 168, 168, 185, 185, 215, 215, 220, 220, 236, 236, 262, 262, 269, 269, 284, 284], "q = (1/2, 1/2, 0)": [90, 90, 90, 90, 156, 156, 156, 156, 176, 176, 176, 176, 200, 200, 200, 200, 255, 255, 255, 255, 276, 276, 276, 276], "q = (1/2, 0, 0)": [92, 92, 106, 106, 118, 118, 148, 148, 149, 149, 200, 200, 215, 215, 231, 231, 241, 241, 251, 251, 269, 269, 279, 279], "q = (0, 1/2, 1/2)": [98, 98, 114, 114, 146, 146, 154, 154, 164, 164, 189, 189, 202, 202, 220, 220, 243, 243, 251, 251, 276, 276, 285, 285], "q = (1/2, 0, 1/2)": [99, 99, 100, 100, 116, 116, 130, 130, 180, 180, 191, 191, 222, 222, 233, 233, 235, 235, 242, 242, 270, 270, 276, 276], "q = (1/2, 1/2, 1/2)": [106, 106, 106, 106, 157, 157, 157, 157, 173, 173, 173, 173, 211, 211, 211, 211, 251, 251, 251, 251, 274, 274, 274, 274]}, "dispersion_cm-1": {"(ζ, 0, 0)": {"ζ = 0": [0, 0, 0, 126, 129, 143, 146, 151, 176, 181, 185, 200, 210, 213, 216, 224, 240, 240, 250, 256, 266, 272, 280, 281], "ζ = 1/8*": [25, 25, 37, 119, 131, 141, 151, 151, 168, 175, 189, 206, 208, 214, 220, 223, 236, 240, 249, 258, 266, 273, 279, 281], "ζ = 1/4*": [49, 52, 72, 113, 128, 136, 148, 152, 162, 166, 196, 203, 214, 215, 228, 229, 229, 238, 247, 261, 263, 275, 277, 280], "ζ = 3/8*": [71, 79, 103, 111, 114, 130, 142, 143, 157, 163, 198, 201, 212, 221, 224, 235, 236, 240, 245, 258, 265, 273, 277, 280], "ζ = 1/2": [92, 92, 106, 106, 118, 118, 148, 148, 149, 149, 200, 200, 215, 215, 231, 231, 241, 241, 251, 251, 269, 269, 279, 279]}, "(0, ζ, 0)": {"ζ = 0": [0, 0, 0, 126, 129, 143, 146, 151, 176, 181, 185, 200, 210, 213, 216, 224, 240, 240, 250, 256, 266, 272, 280, 281], "ζ = 1/8*": [36, 47, 61, 129, 132, 134, 145, 156, 174, 176, 184, 195, 211, 213, 216, 220, 240, 248, 249, 259, 263, 274, 280, 280], "ζ = 1/4*": [71, 88, 106, 122, 134, 140, 146, 156, 157, 166, 185, 187, 204, 212, 218, 226, 240, 247, 258, 261, 264, 276, 279, 279], "ζ = 3/8*": [84, 109, 112, 117, 128, 136, 147, 150, 169, 174, 181, 183, 205, 213, 221, 225, 238, 242, 259, 265, 267, 271, 282, 282], "ζ = 1/2": [85, 85, 109, 109, 139, 139, 158, 158, 168, 168, 185, 185, 215, 215, 220, 220, 236, 236, 262, 262, 269, 269, 284, 284]}, "(0, 0, ζ)": {"ζ = 0": [0, 0, 0, 126, 129, 143, 146, 151, 176, 181, 185, 200, 210, 213, 216, 224, 240, 240, 250, 256, 266, 272, 280, 281], "ζ = 1/8*": [20, 24, 38, 124, 124, 144, 146, 152, 176, 181, 184, 200, 207, 214, 214, 223, 239, 242, 250, 258, 265, 271, 279, 280], "ζ = 1/4*": [40, 47, 75, 113, 118, 145, 148, 154, 175, 180, 180, 196, 200, 210, 217, 223, 239, 246, 252, 260, 262, 270, 279, 279], "ζ = 3/8*": [60, 70, 98, 106, 109, 142, 151, 158, 175, 175, 178, 180, 201, 205, 220, 224, 242, 250, 254, 255, 266, 269, 278, 278], "ζ = 1/2": [80, 80, 90, 90, 133, 133, 158, 158, 170, 170, 176, 176, 203, 203, 222, 222, 248, 248, 253, 253, 268, 268, 277, 277]}}, "density_of_states": {"bin_width_cm-1": 20, "percent_of_modes": [0, 0, 1, 2, 6, 8, 7, 10, 9, 8, 11, 8, 13, 15, 2]}, "mean_frequency_cm-1": 192, "mean_frequency_by_element_cm-1": {"Mo": 184, "As": 201}, "debye_temperature_of_the_mean_frequency_K": 369, "widest_gap_cm-1": 0, "zero_point_energy_meV_per_atom": 35.8, "vibrational_free_energy_meV_per_atom": {"50 K": 36, "100 K": 33, "200 K": 18, "298 K": -8, "600 K": -128, "1000 K": -348}, "vibrational_entropy_J_per_K_mol_atoms": {"50 K": 1.8, "100 K": 8.1, "200 K": 20.5, "298 K": 29.4, "600 K": 46.1, "1000 K": 58.7}, "isochoric_heat_capacity_J_per_K_mol_atoms": {"50 K": 4.8, "100 K": 13.8, "200 K": 21.1, "298 K": 23.1, "600 K": 24.5, "1000 K": 24.8}, "isochoric_specific_heat_at_298_K_J_per_g_K": 0.27, "mean_on_site_force_constant_N_per_m": {"Mo": 212, "As": 196}, "rms_displacement_along_one_axis_at_298_K_Å": {"Mo": 0.063, "As": 0.065}, "rms_displacement_along_one_axis_at_0_K_Å": {"Mo": 0.033, "As": 0.036}, "rms_displacement_by_axis_at_298_K_Å": {"Mo": {"a": 0.06, "b": 0.069, "c": 0.059}, "As": {"a": 0.066, "b": 0.063, "c": 0.065}}}, "structure": {"cell": {"a": 6.038, "b": 3.382, "c": 6.373}, "sites": [["Mo", "4c", 0.0143, 0.25, 0.1823], ["As", "4c", 0.189, 0.25, 0.5698]], "relaxed_in": "r²SCAN", "starting_structure": "a calculated one from the Materials Project"}, "ground_state": {"method": "r²SCAN", "program": "dft", "energy_above_hull_meV_per_atom": 44, "magnetic_order": "none"}, "notes_on_the_results": {"notes": ["The zone's boundary is listed only where a wave doubles the cell. The softest mode there has 54% of its kinetic energy on Mo and 46% on As, and moves the atoms mostly along b.", "The spectrum has no gap wider than 6 cm⁻¹.", "The remaining notes are on the crystal's structure and ground state.", "Another structure of this formula, one built by analogy with a form of MoP, in space group P-6m2, lies 6 meV per atom below the crystal."]}, "run_times": {"this_property": ["r²SCAN single point (8 atoms, 720 k-points): 61 s on 4 vCPUs (Intel Xeon).", "r²SCAN single point, 44 runs: from 16 s (8 atoms, 720 k-points) to 5.4 min (32 atoms, 180 k-points) on 16 vCPUs, summing to 52 min.", "phonopy, phonon spectrum and thermal properties from given force constants (8 atoms): 2 s on 4 vCPUs (AMD EPYC).", "phonopy, phonon density of states from given force constants (8 atoms): 2 s on 4 vCPUs (AMD EPYC).", "phonopy, phonon dispersion from given force constants (8 atoms): 2 s on 4 vCPUs (AMD EPYC).", "Together these used 14 vCPU-hours."]}}